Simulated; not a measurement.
{"material": "amorphous SiO₂/largely crystalline HfO₂ with an oxide layer of 50% Mo and 50% Zr", "family": "dipole layers between amorphous silica and largely crystalline hafnia", "design": {"dopant": "Zr", "codopant": "Mo", "share": 50}, "added_cations_1e14_per_cm2": {"Mo": 3.63, "Zr": 3.63}, "method": "Learned potentials made this structure. NEP89 quenched the two films, and PET-MAD relaxed them, and then, with every mass set to 25 u, melted the middle of the stack at 5000 K, held it at 3200 K for 4.5 ps, cooled it to 1400 K in 9 ps and then to 100 K, and relaxed it. r²SCAN at 500 eV (PAW, Γ point, dipole correction) then relaxed it for up to 12 steps, towards 0.12 eV/Å. Atoms tagged 0 stayed where the potentials put them, and those tagged 2 moved as one body. The undoped stacks' and crystalline oxides' values were calculated beforehand in the DFT code, with the same PAW files. A threshold shift is the vacuum step of a blank, which is the same stack with a layer of HfO₂, less this stack's.", "check_against_measurements": "This method missed its check: for six elements, differences between mean shifts were 0.32 V off, where 0.25 was allowed and predicting no change gives 0.44. That supports a large change's direction, and not its size. The other quantities are unchecked. No measured shift was compared for Mo. No measured shift was compared for Zr.", "limits": "There is no silicon channel, gate metal or fixed charge, and the layer was put at the interface by hand. The potentials have no explicit long-range electrostatics. PET-MAD's energies favour large dipoles more than r²SCAN's do, so it probably exaggerates differences between layers. The slab's free faces can set its gap. The melt's height is fixed by an assumed volume for each oxide, which the added thickness mostly repeats.", "note": "This is one small glass. Its step scatters from glass to glass by 0.6 to 1.2 V, depending on the layer, so only the mean of many is a prediction. A state's shares are as the DFT code divides it among the atoms, and another division would give other shares.", "zero_of_the_shifts": "The blank only adds HfO₂ to HfO₂, which should shift nothing, yet its vacuum step lies 0.26 ± 0.05 V from that of the stack with no layer, for an unknown cause. So the zero of these shifts is unsure by about that much, and those from the blank were mostly more negative than the measured ones. This layer's mean shift is negative from the blank and positive from the stack with no layer, so the calculation doesn't show which way it moves a threshold.", "threshold_shift_of_all_cells_V": {"mean": -0.153, "standard_error": 0.071, "cells": 123, "mean_from_the_stack_with_no_layer": 0.115}, "r2SCAN": {"vacuum_step_hafnia_less_silica_eV": -1.69, "slab_gap_eV": 2.288, "highest_filled_state_shares": {"O": 0.93, "Si": 0.0, "Hf": 0.03, "Zr": 0.03, "Mo": 0.01}, "lowest_empty_state_shares": {"O": 0.39, "Si": 0.01, "Hf": 0.0, "Zr": 0.01, "Mo": 0.59}, "threshold_shift_V": 0.414, "largest_force_left_eV_per_angstrom": 0.344, "dopants": {"Mo": {"effective_coordination_number": 4.01, "oxygen_bond_angstrom": 1.8, "share_of_its_oxygens_on_Si": 0.12, "share_of_its_oxygens_on_Hf": 0.38}, "Zr": {"effective_coordination_number": 5.01, "oxygen_bond_angstrom": 2.079, "share_of_its_oxygens_on_Si": 0.39, "share_of_its_oxygens_on_Hf": 0.5}}, "Si_O_Si_bridges": 44, "oxygens_on_one_Si": 8, "O_O_bonds": 0}, "structure_from_the_learned_potentials": {"cell_angstrom": [10.5, 10.5, 30.0], "elements": "O O O O O O Si O Si Si Si O O O O O Si Si Si O O O O O O Si Si Si O O O Si O O O O Si O O O O Si O O O O Si Si O O Si Si O O Si O O O O O Si Si Si Si O O O Si O O O Si O O Hf O O Hf Hf Hf O O O Hf O O O O Hf O O O Hf O O Hf O O O O Hf O Hf O O Hf O O O O O O Hf Hf Hf O Hf Hf O O O Hf Hf O Hf O O O Hf O Hf O O O O O O O O Hf Hf O O Hf Zr O Mo O O O O O Mo O Mo Mo O O O O O O O O O Zr Zr O O O Zr O", "tags": "0100011001001011101011011001110111101000011011110111000011000001101010102222111211211221221221212221112212222111221111111222111212112121212222111111111111111111111111111111", "positions_angstrom": [[2.609, 7.785, 8.243], [9.082, 3.42, 9.648], [5.663, 5.964, 8.459], [4.306, 8.141, 6.294], [8.296, 1.01, 6.131], [7.304, 7.526, 11.911], [9.899, 10.081, 12.363], [8.242, 5.737, 7.454], [5.286, 4.387, 8.393], [8.188, 3.328, 11.038], [10.488, 8.053, 6.408], [6.395, 3.799, 7.384], [4.348, 2.647, 12.302], [2.153, 3.563, 5.674], [5.072, 3.795, 9.89], [1.462, 10.057, 8.912], [3.146, 2.465, 13.448], [8.825, 5.439, 5.968], [1.336, 8.437, 8.942], [3.838, 4.085, 7.731], [1.468, 8.103, 10.494], [1.731, 2.502, 12.678], [0.274, 1.742, 5.964], [4.84, 1.121, 10.171], [5.556, 9.278, 12.342], [6.728, 1.001, 6.461], [0.624, 3.317, 6.208], [4.538, 8.6, 13.402], [7.898, 6.881, 9.63], [10.216, 0.065, 10.843], [6.477, 1.127, 8.089], [5.788, 0.177, 9.249], [7.756, 4.87, 11.421], [6.831, 9.808, 10.192], [0.772, 8.277, 15.675], [6.797, 8.0, 7.478], [0.212, 3.521, 9.351], [1.538, 8.068, 5.89], [9.853, 0.628, 8.159], [2.889, 5.972, 6.219], [6.051, 10.086, 6.037], [0.462, 5.543, 11.741], [0.893, 2.091, 9.725], [4.785, 4.361, 5.314], [4.864, 9.409, 14.762], [0.784, 4.67, 10.376], [1.687, 8.052, 12.086], [0.345, 0.603, 9.441], [9.567, 6.902, 5.67], [2.818, 9.924, 16.361], [7.017, 9.118, 11.675], [8.174, 6.413, 11.135], [9.976, 4.324, 5.639], [4.895, 9.647, 8.359], [7.15, 6.618, 8.272], [6.222, 2.207, 5.477], [0.23, 0.13, 16.947], [9.754, 6.569, 11.38], [7.487, 4.775, 5.205], [0.604, 3.731, 7.763], [3.409, 4.463, 6.197], [5.507, 8.925, 7.04], [6.265, 3.812, 5.763], [5.203, 2.529, 10.91], [3.029, 8.699, 12.75], [0.049, 7.833, 8.06], [10.291, 0.56, 13.636], [2.859, 7.511, 6.659], [9.42, 6.871, 17.524], [9.984, 9.557, 6.059], [8.301, 9.809, 12.413], [9.77, 0.587, 6.552], [8.841, 3.654, 22.781], [1.848, 8.905, 22.788], [7.091, 10.319, 23.266], [3.591, 1.259, 24.795], [9.506, 7.06, 20.284], [3.398, 0.84, 19.254], [1.986, 3.458, 20.62], [5.343, 2.406, 24.369], [8.696, 3.235, 15.065], [0.006, 4.687, 13.01], [3.596, 8.95, 24.746], [0.004, 0.685, 18.975], [1.99, 9.736, 18.875], [1.844, 6.183, 22.978], [7.094, 6.51, 24.79], [1.451, 6.999, 17.783], [7.093, 5.068, 23.265], [1.844, 3.655, 22.784], [2.08, 4.615, 18.934], [5.346, 3.652, 22.782], [3.592, 10.318, 23.27], [6.876, 7.857, 20.182], [8.843, 8.903, 22.784], [9.693, 3.226, 17.069], [0.094, 6.509, 24.792], [5.342, 0.931, 22.98], [7.093, 1.26, 24.791], [0.144, 4.534, 20.952], [0.114, 5.967, 19.21], [8.74, 1.702, 17.775], [8.842, 2.406, 24.366], [3.594, 3.701, 24.74], [3.89, 7.67, 20.666], [1.845, 7.654, 24.37], [1.843, 0.933, 22.98], [0.092, 1.261, 24.793], [3.595, 6.508, 24.791], [1.62, 1.559, 20.058], [3.138, 1.067, 14.347], [1.613, 6.891, 20.249], [0.093, 10.32, 23.269], [3.593, 5.068, 23.264], [8.603, 8.762, 20.636], [5.233, 10.44, 19.244], [5.465, 3.845, 20.559], [3.496, 6.125, 19.42], [7.162, 4.765, 21.199], [9.274, 4.376, 18.709], [3.915, 2.503, 20.231], [5.344, 7.655, 24.366], [1.843, 2.406, 24.368], [0.092, 8.951, 24.744], [5.418, 9.001, 20.684], [3.178, 7.277, 15.615], [6.889, 2.543, 19.838], [8.843, 0.93, 22.978], [1.947, 8.785, 20.71], [5.341, 8.903, 22.781], [7.18, 0.799, 18.798], [7.097, 10.239, 21.169], [5.344, 6.18, 22.976], [0.816, 2.583, 17.905], [7.091, 8.952, 24.741], [9.076, 2.542, 12.112], [7.093, 3.703, 24.742], [3.529, 4.857, 21.156], [0.09, 3.702, 24.739], [0.093, 5.07, 23.266], [8.844, 7.655, 24.369], [8.844, 6.182, 22.978], [0.129, 9.77, 20.932], [8.738, 3.568, 20.562], [4.688, 0.548, 15.825], [0.511, 4.944, 16.299], [4.759, 6.054, 15.401], [5.897, 1.979, 14.754], [3.47, 1.843, 17.296], [0.795, 2.339, 15.424], [3.923, 7.826, 18.066], [0.408, 8.839, 12.725], [6.87, 3.359, 15.279], [1.683, 6.449, 12.336], [2.572, 8.212, 17.012], [10.324, 6.714, 16.031], [6.224, 0.606, 17.047], [5.827, 6.858, 16.379], [5.146, 5.127, 19.151], [3.821, 5.044, 16.615], [9.498, 1.824, 20.301], [3.484, 10.187, 21.125], [6.757, 3.572, 16.946], [6.818, 2.464, 11.096], [8.738, 9.957, 19.014], [2.358, 3.437, 16.59], [1.095, 0.232, 15.307], [9.156, 6.596, 14.826], [3.181, 3.575, 14.666], [6.028, 4.798, 14.581], [10.451, 2.804, 13.493], [4.79, 7.0, 13.74]]}, "structure_after_r2SCAN": {"cell_angstrom": [10.5, 10.5, 30.0], "elements": "O O O O O O Si O Si Si Si O O O O O Si Si Si O O O O O O Si Si Si O O O Si O O O O Si O O O O Si O O O O Si Si O O Si Si O O Si O O O O O Si Si Si Si O O O Si O O O Si O O Hf O O Hf Hf Hf O O O Hf O O O O Hf O O O Hf O O Hf O O O O Hf O Hf O O Hf O O O O O O Hf Hf Hf O Hf Hf O O O Hf Hf O Hf O O O Hf O Hf O O O O O O O O Hf Hf O O Hf Zr O Mo O O O O O Mo O Mo Mo O O O O O O O O O Zr Zr O O O Zr O", "tags": "0100011001001011101011011001110111101000011011110111000011000001101010102222111211211221221221212221112212222111221111111222111212112121212222111111111111111111111111111111", "positions_angstrom": [[2.609, 7.785, 8.243], [9.136, 3.461, 9.583], [5.663, 5.964, 8.459], [4.306, 8.141, 6.294], [8.296, 1.01, 6.131], [7.461, 7.528, 11.938], [9.92, 10.081, 12.3], [8.242, 5.737, 7.454], [5.286, 4.387, 8.393], [8.276, 3.343, 10.975], [10.488, 8.053, 6.408], [6.395, 3.799, 7.384], [4.519, 2.701, 12.239], [2.153, 3.563, 5.674], [5.129, 3.783, 9.872], [1.492, 10.068, 8.852], [3.334, 2.581, 13.352], [8.825, 5.439, 5.968], [1.338, 8.453, 8.916], [3.838, 4.085, 7.731], [1.479, 8.143, 10.467], [1.903, 2.66, 12.629], [0.274, 1.742, 5.964], [4.917, 1.09, 10.19], [5.563, 9.128, 12.169], [6.728, 1.001, 6.461], [0.624, 3.317, 6.208], [4.583, 8.414, 13.243], [7.884, 6.893, 9.632], [10.236, 0.026, 10.779], [6.477, 1.127, 8.089], [5.831, 0.147, 9.238], [7.833, 4.865, 11.402], [6.912, 9.786, 10.138], [0.896, 8.204, 15.421], [6.797, 8.0, 7.478], [0.265, 3.513, 9.335], [1.538, 8.068, 5.89], [9.853, 0.628, 8.159], [2.889, 5.972, 6.219], [6.051, 10.086, 6.037], [0.539, 5.542, 11.674], [0.924, 2.077, 9.717], [4.785, 4.361, 5.314], [5.008, 9.164, 14.608], [0.885, 4.64, 10.348], [1.704, 8.058, 12.048], [0.373, 0.597, 9.404], [9.567, 6.902, 5.67], [2.949, 9.794, 15.999], [7.082, 9.088, 11.62], [8.252, 6.405, 11.108], [9.976, 4.324, 5.639], [4.895, 9.647, 8.359], [7.15, 6.618, 8.272], [6.222, 2.207, 5.477], [0.4, 0.068, 16.71], [9.842, 6.551, 11.256], [7.487, 4.775, 5.205], [0.604, 3.731, 7.763], [3.409, 4.463, 6.197], [5.507, 8.925, 7.04], [6.265, 3.812, 5.763], [5.324, 2.514, 10.852], [3.049, 8.694, 12.71], [0.049, 7.833, 8.06], [10.398, 0.606, 13.494], [2.859, 7.511, 6.659], [9.581, 6.842, 17.296], [9.984, 9.557, 6.059], [8.316, 9.852, 12.387], [9.77, 0.587, 6.552], [9.049, 3.495, 22.401], [2.056, 8.746, 22.408], [7.299, 10.159, 22.886], [3.799, 1.1, 24.415], [9.794, 6.936, 20.005], [3.611, 0.661, 18.988], [2.199, 3.306, 20.284], [5.551, 2.247, 23.989], [8.822, 3.172, 14.858], [0.064, 4.728, 12.964], [3.804, 8.791, 24.366], [0.224, 0.52, 18.746], [2.215, 9.566, 18.55], [2.052, 6.024, 22.598], [7.302, 6.35, 24.41], [1.66, 6.88, 17.476], [7.301, 4.909, 22.885], [2.052, 3.496, 22.404], [2.296, 4.379, 18.522], [5.554, 3.493, 22.402], [3.8, 10.159, 22.89], [7.12, 7.685, 19.836], [9.051, 8.744, 22.404], [9.839, 3.092, 16.796], [0.302, 6.35, 24.413], [5.549, 0.772, 22.601], [7.301, 1.101, 24.411], [0.349, 4.363, 20.574], [0.298, 5.826, 18.865], [8.8, 1.616, 17.412], [9.05, 2.247, 23.986], [3.802, 3.542, 24.36], [4.108, 7.524, 20.097], [2.053, 7.495, 23.99], [2.051, 0.774, 22.6], [0.3, 1.102, 24.413], [3.803, 6.348, 24.411], [1.839, 1.39, 19.811], [3.325, 1.19, 14.239], [1.87, 6.644, 19.87], [0.301, 10.16, 22.889], [3.801, 4.909, 22.884], [8.82, 8.614, 20.265], [5.437, 10.272, 18.92], [5.644, 3.727, 20.198], [3.71, 5.95, 18.839], [7.354, 4.636, 20.829], [9.4, 4.276, 18.387], [4.121, 2.346, 19.919], [5.552, 7.496, 23.986], [2.051, 2.246, 23.988], [0.3, 8.792, 24.364], [5.635, 8.806, 20.308], [3.2, 7.034, 15.208], [7.059, 2.414, 19.507], [9.051, 0.771, 22.598], [2.173, 8.546, 20.33], [5.549, 8.744, 22.402], [7.389, 0.654, 18.516], [7.314, 10.097, 20.778], [5.552, 6.021, 22.596], [0.932, 2.455, 17.744], [7.298, 8.792, 24.361], [9.2, 2.553, 12.011], [7.301, 3.543, 24.362], [3.727, 4.722, 20.748], [0.298, 3.543, 24.36], [0.301, 4.911, 22.886], [9.052, 7.496, 23.989], [9.052, 6.023, 22.598], [0.356, 9.628, 20.562], [8.9, 3.428, 20.204], [4.882, 0.397, 15.549], [0.581, 4.88, 16.083], [4.646, 5.619, 14.953], [6.156, 1.659, 14.361], [3.624, 1.705, 17.07], [0.976, 2.325, 15.273], [4.165, 7.698, 17.542], [0.416, 8.83, 12.687], [6.96, 3.145, 14.904], [1.748, 6.455, 12.274], [2.736, 8.052, 16.596], [10.426, 6.648, 15.774], [6.374, 0.471, 16.768], [5.84, 6.317, 15.868], [5.373, 4.976, 18.754], [3.754, 5.061, 16.568], [9.611, 1.651, 19.955], [3.692, 9.983, 20.783], [6.602, 3.372, 16.526], [6.933, 2.449, 11.011], [8.956, 9.807, 18.651], [2.509, 3.34, 16.569], [1.264, 0.196, 15.093], [9.205, 6.588, 14.622], [3.494, 3.77, 14.516], [6.084, 4.482, 14.085], [10.573, 2.833, 13.388], [4.768, 6.772, 13.427]]}, "run_times": ["melt and quench of 2 cells with the learned potential PET-MAD, 64 runs (172 atoms): 2,144 to 6,633 s each on 4 vCPUs (AMD EPYC, Intel Xeon).", "r²SCAN relaxation, 127 runs (172 atoms): 118 to 975 s each on 16 vCPUs (AMD EPYC, Intel Xeon).", "HSE06 single point, 4 runs (172 atoms): 532 to 841 s each on 16 vCPUs (AMD EPYC)."]}